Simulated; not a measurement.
{"series": "Permittivity and gap: perovskite SrTiO₃ with 2 M for Sr and 1 Sr vacancy in 8 formula units, in the lowest arrangement found, stress-free", "what_changes": "M", "about": "These values are gathered from the members' own records, and the series may have further members that aren't given here. A pair of members is compared in the methods that have both. The methods disagree on it if two put it in opposite orders, each by more than any stated margin, and it's otherwise too close to tell if one is within that margin. Signs are counted likewise. A percentage is null where the mean size is within the margin. Agreement between methods doesn't show that they're right.", "quantities": [{"quantity": "1000 over the mean static permittivity", "methods_and_checks": ["DFT in VASP at 0 K, in small ordered cells, from structures that the learned potential PET-MAD proposed. Each functional has its own relaxations. A ferroelectric cell's permittivity is that of one frozen domain. So a dopant or strain that makes it more polar can lower it here, and yet raise it at room temperature, by bringing the Curie point nearer. No such permittivity has a check against measurements. Of the checks against measurements that bear on such cells, r²SCAN+rVV10 passed 2 and missed 3, as the members' records say. It missed the check of changes with doping and alloying. A doped cell is one arrangement in one shape of cell, either of which can decide the sign of a change. Undoped SrTiO₃ is slightly ferroelectric here in r²SCAN+rVV10 and PBEsol, but not in the LDA, so a change that undoes this can raise its permittivity. The real crystal isn't polar even when cold, because of its ions' quantum motion, which is left out here."], "members": [{"member": "Gd", "note": "By formal charges, its ions' shifts give a polarisation in µC/cm² of 37.1 in r²SCAN+rVV10, 39.9 in PBEsol and 35.2 in the LDA. Its own record lists a doubt.", "r²SCAN+rVV10": 14.8, "PBEsol": 14.9, "LDA": 15.6}, {"member": "La", "note": "As the cell repeats, its added La atoms form endless rows of sites under 4 Å apart. Its own record lists a doubt.", "r²SCAN+rVV10": 2.1, "PBEsol": 1.2, "LDA": 4.6}, {"member": "Y", "note": "By formal charges, its ions' shifts give a polarisation in µC/cm² of 40.3 in r²SCAN+rVV10, 42.7 in PBEsol and 37.8 in the LDA. Its own record lists a doubt.", "r²SCAN+rVV10": 16.7, "PBEsol": 16.5, "LDA": 17.0}], "agreement": {"margin": 0.4, "all methods": {"on_each_member's_sign": {"agree": 3, "disagree": 0}, "on_each_pair's_order": {"agree": 3, "disagree": 0}}, "PBEsol against r²SCAN+rVV10": {"on_each_member's_sign": {"agree": 3, "disagree": 0}, "on_each_pair's_order": {"agree": 3, "disagree": 0}, "mean_difference": -0.333, "mean_absolute_difference_as_percent_of_the_mean_size": 3.6, "mean_absolute_difference_in_changes_between_members_as_percent_of_their_mean_size": 6.8}, "LDA against r²SCAN+rVV10": {"on_each_member's_sign": {"agree": 3, "disagree": 0}, "on_each_pair's_order": {"agree": 3, "disagree": 0}, "mean_difference": 1.2, "mean_absolute_difference_as_percent_of_the_mean_size": 10.7, "mean_absolute_difference_in_changes_between_members_as_percent_of_their_mean_size": 15.1}}}, {"quantity": "the permittivity between fields of ±1 MV/cm along the most polarisable axis", "methods_and_checks": ["DFT in VASP at 0 K, in small ordered cells, from structures that the learned potential PET-MAD proposed. Each functional has its own relaxations. Of the checks against measurements that bear on such cells, r²SCAN+rVV10 passed none and missed 1, as the members' records say. A doped cell is one arrangement in one shape of cell, either of which can decide the sign of a change."], "members": [{"member": "Gd", "note": "Its own record lists a doubt.", "r²SCAN+rVV10": 86.7, "PBEsol": 85.4, "LDA": 81.1}, {"member": "La", "note": "As the cell repeats, its added La atoms form endless rows of sites under 4 Å apart. Its own record lists a doubt.", "r²SCAN+rVV10": 201.0, "PBEsol": 224.0, "LDA": 169.0}, {"member": "Y", "note": "Its own record lists a doubt.", "r²SCAN+rVV10": 76.7, "PBEsol": 78.1, "LDA": 74.4}], "agreement": {"margin": 5.1, "all methods": {"on_each_member's_sign": {"agree": 3, "disagree": 0}, "on_each_pair's_order": {"agree": 3, "disagree": 0}}, "PBEsol against r²SCAN+rVV10": {"on_each_member's_sign": {"agree": 3, "disagree": 0}, "on_each_pair's_order": {"agree": 3, "disagree": 0}, "mean_difference": 7.7, "mean_absolute_difference_as_percent_of_the_mean_size": 7.1, "mean_absolute_difference_in_changes_between_members_as_percent_of_their_mean_size": 19.5}, "LDA against r²SCAN+rVV10": {"on_each_member's_sign": {"agree": 3, "disagree": 0}, "on_each_pair's_order": {"agree": 3, "disagree": 0}, "mean_difference": -13.3, "mean_absolute_difference_as_percent_of_the_mean_size": 10.9, "mean_absolute_difference_in_changes_between_members_as_percent_of_their_mean_size": 23.9}}}, {"quantity": "the gap, in eV", "methods_and_checks": ["DFT in VASP at 0 K, in small ordered cells, from structures that the learned potential PET-MAD proposed. Each functional has its own relaxations, but for the hybrids and any G₀W₀, which are on the r²SCAN+rVV10 structures. Of the checks against measurements that bear on such cells, HSE06 passed 1 and missed none, as the members' records say. A doped cell is one arrangement in one shape of cell, either of which can decide the sign of a change."], "members": [{"member": "Gd", "note": "Its own record lists a doubt.", "r²SCAN+rVV10": 2.31, "PBEsol": 1.92, "LDA": 1.89, "HSE06": 3.46, "dielectric-dependent hybrid": 3.48}, {"member": "La", "note": "As the cell repeats, its added La atoms form endless rows of sites under 4 Å apart. Its own record lists a doubt.", "r²SCAN+rVV10": 2.53, "PBEsol": 2.14, "LDA": 2.15, "HSE06": 3.65, "dielectric-dependent hybrid": 3.55}, {"member": "Y", "note": "Its own record lists a doubt.", "r²SCAN+rVV10": 2.32, "PBEsol": 1.93, "LDA": 1.89, "HSE06": 3.47, "dielectric-dependent hybrid": 3.51}], "agreement": {"margin": 0.02, "all methods": {"on_each_member's_sign": {"agree": 3, "disagree": 0}, "on_each_pair's_order": {"agree": 2, "disagree": 0, "too_close_to_tell": 1}}, "PBEsol against r²SCAN+rVV10": {"on_each_member's_sign": {"agree": 3, "disagree": 0}, "on_each_pair's_order": {"agree": 2, "disagree": 0, "too_close_to_tell": 1}, "mean_difference": -0.39, "mean_absolute_difference_as_percent_of_the_mean_size": 16.3, "mean_absolute_difference_in_changes_between_members_as_percent_of_their_mean_size": 0.0}, "LDA against r²SCAN+rVV10": {"on_each_member's_sign": {"agree": 3, "disagree": 0}, "on_each_pair's_order": {"agree": 2, "disagree": 0, "too_close_to_tell": 1}, "mean_difference": -0.41, "mean_absolute_difference_as_percent_of_the_mean_size": 17.2, "mean_absolute_difference_in_changes_between_members_as_percent_of_their_mean_size": 22.7}, "HSE06 against r²SCAN+rVV10": {"on_each_member's_sign": {"agree": 3, "disagree": 0}, "on_each_pair's_order": {"agree": 2, "disagree": 0, "too_close_to_tell": 1}, "mean_difference": 1.14, "mean_absolute_difference_as_percent_of_the_mean_size": 47.8, "mean_absolute_difference_in_changes_between_members_as_percent_of_their_mean_size": 13.6}, "dielectric-dependent hybrid against r²SCAN+rVV10": {"on_each_member's_sign": {"agree": 3, "disagree": 0}, "on_each_pair's_order": {"agree": 2, "disagree": 0, "too_close_to_tell": 1}, "mean_difference": 1.13, "mean_absolute_difference_as_percent_of_the_mean_size": 47.2, "mean_absolute_difference_in_changes_between_members_as_percent_of_their_mean_size": 77.3}}}]}